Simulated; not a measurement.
{"formula": "RhPd3Cu12", "space_group": "P4/mmm", "property": "electric field gradients and quadrupole couplings", "method": {"name": "r²SCAN", "program": "our DFT code", "known_error": "In our tests on 74 crystals, 83 quadrupole couplings of various elements lay typically 10% from the measured ones, and within 25% four times in five, though small ones can be far off."}, "notes": ["The gradients are for atoms at rest. Vzz is the tensor's principal value of largest size. A coupling is the size of eQVzz/h, for the isotope's tabulated quadrupole moment Q (Stone, IAEA, INDC(NDS)-0833, 2021). A site's number counts its element's sites in the structure's order."], "caution": "Some of these results are doubtful; see the notes after them.", "structure": {"cell": {"a": 3.66, "c": 14.719}, "sites": [["Rh", "1a", 0, 0, 0], ["Pd", "1b", 0, 0, 0.5], ["Pd", "2g", 0, 0, 0.2495], ["Cu", "1c", 0.5, 0.5, 0], ["Cu", "1d", 0.5, 0.5, 0.5], ["Cu", "2h", 0.5, 0.5, 0.2493], ["Cu", "4i", 0, 0.5, 0.1237], ["Cu", "4i", 0, 0.5, 0.3746]], "relaxed_in": "r²SCAN", "starting_structure": "a calculated one from the Alexandria database"}, "values": {"sites": {"Rh": {"Vzz_1e21_V_per_m2": -2.24, "asymmetry": 0.0}, "Pd1": {"Vzz_1e21_V_per_m2": 0.12, "asymmetry": 0.0, "isotope": "105Pd", "quadrupole_coupling_size_MHz": 1.92, "highest_NQR_line_MHz": 0.577}, "Pd2": {"Vzz_1e21_V_per_m2": null}, "Cu1": {"Vzz_1e21_V_per_m2": 1.55, "asymmetry": 0.0, "Vzz_axis": "along c", "isotope": "63Cu", "quadrupole_coupling_size_MHz": 8.24, "highest_NQR_line_MHz": 4.12}, "Cu2": {"Vzz_1e21_V_per_m2": 2.79, "asymmetry": 0.0, "Vzz_axis": "along c", "isotope": "63Cu", "quadrupole_coupling_size_MHz": 14.8, "highest_NQR_line_MHz": 7.42}, "Cu3": {"Vzz_1e21_V_per_m2": 2.68, "asymmetry": 0.0, "Vzz_axis": "along c", "isotope": "63Cu", "quadrupole_coupling_size_MHz": 14.2, "highest_NQR_line_MHz": 7.12}, "Cu4": {"Vzz_1e21_V_per_m2": 2.79, "asymmetry": 0.06, "Vzz_axis": "at right angles to c", "isotope": "63Cu", "quadrupole_coupling_size_MHz": 14.8, "highest_NQR_line_MHz": 7.42}, "Cu5": {"Vzz_1e21_V_per_m2": 2.69, "asymmetry": 0.01, "Vzz_axis": "at right angles to c", "isotope": "63Cu", "quadrupole_coupling_size_MHz": 14.3, "highest_NQR_line_MHz": 7.14}}}, "ground_state": {"method": "r²SCAN", "program": "our DFT code", "energy_above_hull_meV_per_atom": 15, "magnetic_order": "none"}, "notes_on_the_results": {"notes": ["In 10²¹ V/m², Vzz comes out as +0.11 (asymmetry 0.00) at Pd2. That isn't given as a value, since it changes much with the k-points.", "At Cu1, a coarser mesh of k-points changes the gradient by 8%.", "By Löwdin's projections, Cu2's d orbitals hold 9.79 electrons, and dxy + dx²−y² − (dxz + dyz)/2 − dz² is 0.00, with z along the axis of Vzz; Cu4's d orbitals hold 9.78 electrons, and dxy + dx²−y² − (dxz + dyz)/2 − dz² is −0.01, with z along the axis of Vzz; Cu5's d orbitals hold 9.80 electrons, and dxy + dx²−y² − (dxz + dyz)/2 − dz² is 0.00, with z along the axis of Vzz. These counts move charge from anions to cations, so they compare only between sites with like neighbours, and to about 0.03 electron. A positive imbalance makes Vzz more positive, but uneven p orbitals, which aren't counted, often outweigh it.", "The gradient at Pd1 is what is left of large parts that cancel. In our repeats of gradients over 0.3 × 10²¹ V/m² that passed our other checks, our DFT code's and VASP's sizes differed by over a quarter at 3 of 36 sites of Pd and 12 of 55 of Pt.", "At Rh and Pd1, a coarser mesh of k-points may change the gradient by up to a quarter, or by 0.04 × 10²¹ V/m² where it is small."]}, "run_times": {"this_property": ["Our DFT code, r²SCAN single point with electric field gradients (16 atoms, 864 k-points): 21 s on 16 vCPUs (Intel Xeon).", "Our DFT code, r²SCAN single point with electric field gradients (16 atoms, 484 k-points): 81 s on 4 vCPUs (Intel Xeon).", "Our DFT code, r²SCAN single point (16 atoms, 1,014 k-points): 53 s on 16 vCPUs (Intel Xeon).", "Together these used 25 vCPU-minutes."]}}